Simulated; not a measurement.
{"film": "amorphous Ga–Zn oxide (Ga:Zn = 1:2)", "defect": "an oxygen vacancy", "method": "Plane-wave PAW DFT in VASP 6.6.1, with the potentials In_d, Ga_d_GW, Zn, O and H, at 450 eV, in a periodic amorphous cell of about 72 metal atoms, made self-consistent at the one k-point (¼, ¼, ¼). Each run begins with a rough one in PBEsol, which in a charged cell gives a BRMIX warning, as it starts from neutral atoms. Every run is a single point at a structure that r²SCAN relaxed in our DFT code, in a cell that a learned potential had quenched. A defect's structure is a minimum from a search about one site. It needn't be the lowest there, nor its charge the stable one. The cell has one defect for about 100 O, and a uniform background cancels any charge. Its O are matched to the perfect film's by the least movement, which also names any vacant site, and a distance from the defect is from the nearest of that site and its H. The O K edge is the absorption of X-rays by one O's 1s electron, in the dipole approximation, as the mean of three polarisations. The cell is made self-consistent, without spin, with a whole 1s electron or half of one taken from that O and from the cell, in the meta-GGA r²SCAN or LAK. With that density held, the empty levels are found at four special k-points. A line's energy is its level, plus the cost in total energy of the whole hole in the same functional, plus one constant for each method, which puts crystalline ZnO's highest peak at 537.6 eV, the median of seven published spectra, which span 1.1 eV. Lines are Gaussians, 1 eV wide at half height, and there are no vibrations or excitations of a second electron. Everything is for 528 to 548 eV. The edge is where the cross-section first reaches 0.25 Mb, the mean energy is weighted by it, and a peak is a maximum that stands out by 3% of the highest. An initial-state shift is the depth of r²SCAN's 1s level with no hole, less the mean in the perfect cell. For that, the levels of the half of the atoms that lie furthest from the defect are aligned with the perfect cell's. The O is the hydroxyl's, or at a vacancy the one within 4 Å whose level the vacancy changes most, up or down. It's compared with the O at the same site of the perfect film. A film's spectrum would be the mean over all its O. The initial-state shifts aren't corrected for the charged defect's periodic images or background. In, Ga and Zn count as bonded to O within 2.65, 2.35 and 2.5 Å, and to H within 2.45, 2.2 and 2.25, and H to O within 1.3.", "film's_making": "The film is modelled by 7 cubic, periodic and stoichiometric cells of 156 atoms, with no surface and no hydrogen of their own. A learned potential cooled each from a melt, at 30 K/ps from 1,900 to 700 K, at no pressure. Most compositions were cooled more slowly, but those like this one then tend to crystallise. 1 more of this film's cells was dropped for beginning to crystallise. r²SCAN relaxed the cells to zero pressure, though a cube keeps a shear stress of about 1 GPa, and aged them: it put a vacancy (neutral, and +2) or a proton at each O, or a hydride beside each metal atom, relaxed, undid that and relaxed again, and kept any form that was over 0.04 eV lower with no O–O or metal–metal bond. A wider search can still find lower ones. A sputtered or ALD film isn't made so, and its structure may differ.", "known_errors": "At three sites in r²SCAN with a whole hole, a 3×3×3 mesh in place of the four k-points changed the cross-section by 1% on average, and moved the edge and peaks by at most 0.1 eV, though a faint peak can come or go. No larger cell was tried, and no second code has repeated a spectrum.", "lab_check": "Six measured peaks of crystalline β-Ga₂O₃, In₂O₃ and Mg(OH)₂ were compared with our nearest ones. On the scale that we had fixed beforehand, from the highest peaks of ZnO and MgO, r²SCAN's with a whole hole were 1.0 eV off on average, or 30% of the peaks' spacing, which misses our bar of 15%. That matched different peaks of MgO, so after seeing the spectra we set the scale here on ZnO alone. On it the miss is 0.5 eV (15%) with a whole hole in either functional, which is no fresh test. Half a hole does as well on the oxides, but gives no separate first peak in the hydroxide. The heights weren't checked, and we found no measured spectrum of a film like these or of a defect.", "series": "O K edges: oxygen vacancies in amorphous Ga–Zn oxide (Ga:Zn = 1:2)", "cell": {"name": "cell 1, site 108", "atoms_with_no_defect": "Ga24 Zn48 O84", "side_Å": 12.56, "film's_density_g/cm³": 5.14}, "charge": "+2", "metals_about_the_vacant_site_in_the_perfect_film": "GaZn2", "atoms_within_4_Å_of_the_defect_or_described_below,_by_their_numbers_in_this_cell,_xyz_in_Å": "the vacant site: 0.00 0.00 0.00; Zn 62: -1.86 -0.36 -0.99; O 154: -0.54 -0.11 -2.43; Ga 5: 0.16 -2.50 0.28; Zn 57: 0.77 -0.16 2.42; Ga 22: 1.21 -0.68 -2.18; O 117: -1.47 -2.10 -0.40; O 137: 1.28 -1.73 1.52; O 136: -1.15 0.07 2.50; O 110: 2.33 0.50 -1.37; O 144: 1.17 -2.33 -1.31; O 109: -3.34 0.54 -0.54; O 113: -1.52 2.51 -1.89; O 74: -0.93 2.98 1.68; Ga 12: -0.68 1.57 -3.23; O 78: 1.37 1.71 2.98; Ga 21: -1.61 1.79 2.89; Ga 2: 3.90 0.02 -0.48", "O": "atom 137", "is": "the most changed O within 4 Å", "neighbours_(and_how_many_O_each_metal_has)": "Ga at 1.84 Å (4 O), Zn at 1.87 Å (4 O), Zn at 1.99 Å (4 O)", "from_the_defect_Å": 2.63, "in_the_perfect_film": "Ga at 1.85 Å (4 O), Zn at 1.92 Å (4 O), Zn at 1.94 Å (4 O)", "moved_from_there_Å": 0.28, "initial-state_shift_in_r²SCAN_eV": 0.25, "of_which_the_change_from_the_perfect_film_eV": 0.57, "absorption_in_the_perfect_film": {"cross-section_in_Mb_at_every_0.5_eV_from_528_eV": {"r²SCAN, whole hole": "0.00 0.00 0.00 0.00 0.00 0.00 0.02 0.06 0.19 0.48 0.86 0.97 0.84 0.83 0.84 0.85 0.88 0.86 0.77 0.67 0.65 0.63 0.55 0.57 0.58 0.52 0.48 0.52 0.55 0.51 0.47 0.43 0.39 0.36 0.36 0.38 0.39 0.37 0.34 0.38 0.43", "r²SCAN, half a hole": "0.00 0.00 0.00 0.00 0.00 0.02 0.04 0.10 0.22 0.44 0.67 0.74 0.81 0.89 0.94 0.96 0.99 0.98 0.87 0.84 0.86 0.77 0.74 0.75 0.68 0.59 0.61 0.68 0.67 0.63 0.59 0.54 0.47 0.44 0.45 0.47 0.44 0.40 0.43 0.47 0.47", "LAK, whole hole": "0.00 0.00 0.00 0.00 0.00 0.00 0.02 0.08 0.23 0.54 0.89 0.92 0.80 0.80 0.81 0.83 0.86 0.82 0.73 0.65 0.65 0.61 0.53 0.55 0.55 0.50 0.47 0.50 0.52 0.48 0.45 0.42 0.38 0.36 0.35 0.37 0.38 0.36 0.33 0.38 0.42"}, "peaks_in_eV_(and_Mb)": {"r²SCAN, whole hole": "533.3 (0.98), 536.0 (0.88), 539.8 (0.58), 541.9 (0.55), 546.0 (0.39)", "r²SCAN, half a hole": "536.2 (1.00), 537.9 (0.87), 541.7 (0.68)", "LAK, whole hole": "533.3 (0.96), 535.9 (0.86), 539.7 (0.56), 541.9 (0.52), 546.0 (0.38)"}, "edge_eV": {"r²SCAN, whole hole": 532.14, "r²SCAN, half a hole": 532.08, "LAK, whole hole": 532.05}, "mean_energy_eV": {"r²SCAN, whole hole": 538.74, "r²SCAN, half a hole": 539.07, "LAK, whole hole": 538.69}}, "absorption_with_the_defect": {"cross-section_in_Mb_at_every_0.5_eV_from_528_eV": {"r²SCAN, whole hole": "0.00 0.00 0.00 0.00 0.00 0.00 0.02 0.06 0.16 0.39 0.79 1.11 1.11 0.94 0.87 0.84 0.84 0.89 0.90 0.81 0.66 0.53 0.50 0.50 0.46 0.42 0.36 0.33 0.36 0.41 0.44 0.45 0.46 0.47 0.41 0.36 0.37 0.38 0.39 0.42 0.44", "r²SCAN, half a hole": "0.00 0.00 0.00 0.00 0.00 0.01 0.03 0.08 0.18 0.37 0.65 0.85 0.89 0.93 0.98 1.03 1.09 1.11 1.08 0.99 0.84 0.75 0.72 0.67 0.61 0.51 0.42 0.42 0.47 0.51 0.52 0.54 0.56 0.52 0.45 0.44 0.44 0.44 0.46 0.49 0.45", "LAK, whole hole": "0.00 0.00 0.00 0.00 0.00 0.00 0.03 0.09 0.21 0.47 0.86 1.10 1.01 0.85 0.81 0.81 0.86 0.90 0.87 0.77 0.63 0.52 0.49 0.48 0.45 0.40 0.35 0.32 0.35 0.39 0.41 0.42 0.44 0.44 0.40 0.36 0.36 0.37 0.38 0.42 0.43"}, "peaks_in_eV_(and_Mb)": {"r²SCAN, whole hole": "533.7 (1.15), 536.7 (0.91), 544.3 (0.47)", "r²SCAN, half a hole": "536.4 (1.12), 544.0 (0.56), 547.5 (0.49)", "LAK, whole hole": "533.6 (1.11), 536.5 (0.90), 544.3 (0.45)"}, "edge_eV": {"r²SCAN, whole hole": 532.25, "r²SCAN, half a hole": 532.22, "LAK, whole hole": 532.11}, "mean_energy_eV": {"r²SCAN, whole hole": 538.64, "r²SCAN, half a hole": 538.95, "LAK, whole hole": 538.56}}, "change_from_the_perfect_film_eV": {"edge": {"r²SCAN, whole hole": 0.11, "r²SCAN, half a hole": 0.14, "LAK, whole hole": 0.06}, "mean energy": {"r²SCAN, whole hole": -0.1, "r²SCAN, half a hole": -0.12, "LAK, whole hole": -0.13}}, "run_times": ["r²SCAN ground state, with core levels and field gradients, in VASP, 2 runs (155 to 156 atoms): 458 to 576 s each on 16 vCPUs (AMD EPYC).", "r²SCAN single point with a core hole, and its absorption at that density, in VASP, 2 runs (155 to 156 atoms): 1,340 to 1,442 s each on 16 vCPUs (AMD EPYC, Intel Xeon).", "r²SCAN single point with half a core hole, and its absorption at that density, in VASP, 2 runs (155 to 156 atoms): 1,470 to 1,567 s each on 16 vCPUs (AMD EPYC, Intel Xeon).", "LAK single point with a core hole, and its absorption at that density, in VASP, 2 runs (155 to 156 atoms): 1,459 to 3,606 s each on 16 vCPUs (Intel Xeon).", "LAK ground state, with core levels and field gradients, in VASP, 2 runs (155 to 156 atoms): 497 to 1,001 s each on 16 vCPUs (AMD EPYC)."]}